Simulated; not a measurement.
{"formula": "Sn5Ge3Br16", "space_group": "Cm", "property": "Bader charges", "method": {"name": "r²SCAN+rVV10, with Bader's analysis of the density", "program": "our DFT code", "known_error": "In our tests on over 100 crystals, our DFT code's and VASP's mean charges of an element differed by 0.01 e in the median, and by about 0.3 e at most, in perchlorates, where our DFT code's match a calculation with all the electrons."}, "notes": ["Sites are numbered by element in the order of the structure's list, and are given only where an element's atoms differ by 0.05 e or more.", "A Bader charge is not an oxidation state: in a salt it's usually smaller, and in an alloy it also counts how the atoms share the space.", "Our own script averages the atoms' charges, and gives any maximum of the density on a bond between two like atoms of a non-metal or metalloid to those atoms.", "The values leave out spin–orbit coupling.", "The remaining notes are on the crystal's structure and ground state.", "The gap of a halide in r²SCAN+rVV10 is typically 25 to 35% too narrow, by our tests."], "values": {"mean_charges_e": {"Sn": 1.18, "Ge": 1.0, "Br": -0.56}, "charges_of_unlike_sites_e": {"Br1": -0.6, "Br2": -0.51, "Br3": -0.52, "Br4": -0.57, "Br5": -0.56, "Br6": -0.57, "Br7": -0.53, "Br8": -0.54, "Br9": -0.56, "Br10": -0.56, "Br11": -0.57, "Br12": -0.56}, "mean_basin_volumes_Å3": {"Sn": 24.1, "Ge": 18.4, "Br": 38.7}}, "structure": {"cell": {"a": 14.457, "b": 8.259, "c": 13.524, "beta": 90.49}, "sites": [["Sn", "2a", 0, 0, 0], ["Sn", "2a", 0.1693, 0, 0.2471], ["Sn", "2a", 0.5104, 0, 0.7548], ["Sn", "4b", 0.4168, 0.2506, 0.4905], ["Ge", "2a", 0.6712, 0, 0.5097], ["Ge", "4b", 0.2598, 0.2369, 0.9847], ["Br", "2a", 0.003, 0, 0.348], ["Br", "2a", 0.1874, 0, 0.867], ["Br", "2a", 0.3435, 0, 0.094], ["Br", "2a", 0.3362, 0, 0.6098], ["Br", "2a", 0.4815, 0, 0.3651], ["Br", "2a", 0.667, 0, 0.8791], ["Br", "2a", 0.8093, 0, 0.6271], ["Br", "2a", 0.8392, 0, 0.1119], ["Br", "4b", 0.088, 0.2542, 0.6327], ["Br", "4b", 0.0906, 0.2448, 0.1254], ["Br", "4b", 0.2449, 0.2708, 0.3854], ["Br", "4b", 0.4001, 0.2643, 0.8661]], "relaxed_in": "r²SCAN+rVV10", "starting_structure": "a calculated one from the Alexandria database"}, "ground_state": {"method": "r²SCAN+rVV10", "program": "our DFT code", "energy_above_hull_meV_per_atom": 46, "magnetic_order": "none"}, "run_times": {"this_property": ["Our DFT code, r²SCAN+rVV10 single point with Bader charges (24 atoms, 48 k-points): 65 s on 16 vCPUs (Intel Xeon)."]}}